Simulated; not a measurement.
{"formula": "Zn2InTeO6", "space_group": "C2/c", "property": "effective masses", "method": {"name": "r²SCAN without spin–orbit coupling or phonons, as the bare bands' conductivity masses, averaged over each edge's carriers at 300 K", "program": "The DFT code and BoltzTraP2 26.3.1", "known_error": "We have no test on magnets or on bands as narrow as its holes', whose masses depend strongly on the functional, and whose real carriers often hop as small polarons."}, "notes": ["A carrier's mass is the harmonic mean over directions.", "The distance to the next band is the least at one k-point, among the states within 0.1 eV of the edge.", "Spin–orbit coupling on its heavy atoms can change the masses markedly.", "The moments are held in their order, which a real crystal may have lost at 300 K. Another order, even of nearly the same energy, can halve or double a heavy mass.", "Coordinates of k are in the reciprocal axes of the conventional cell.", "The remaining notes are on the crystal's structure and ground state.", "The gap of an oxide of Zn, Cd, In or tetravalent Sn in r²SCAN is often half the real one.", "r²SCAN can choose the wrong magnetic order, or give one to a crystal that really has none."], "caution": "Some of these results are doubtful; see the notes after them.", "values": {"electron_mass_mₑ": 1.7, "electron_masses_by_direction_mₑ": {"at 18° from [10−1]": 1.0, "along b": 2.6, "at 13° from [101]": 2.7}, "electron_density_of_states_mass_mₑ": 3.2, "effective_density_of_conduction_states_at_300_K_per_cm3": 1.4e+20, "conduction_bottom_at": "near k = (0.3, 0.02, −0.27)", "distance_to_the_next_conduction_band_of_its_spin_eV": 2.27, "hole_mass_mₑ": 3.4, "hole_masses_by_direction_mₑ": {"at 11° from a": 1.8, "along b": 4.4, "at 11° from the normal to the ab plane": 8.7}, "hole_density_of_states_mass_mₑ": 5.8, "effective_density_of_valence_states_at_300_K_per_cm3": 3.5e+20, "valence_top_at": "near k = (0.9, 0, 0.36)", "distance_to_the_next_valence_band_of_its_spin_eV": 2.3}, "structure": {"cell": {"a": 9.806, "b": 9.432, "c": 5.549, "beta": 98.74}, "sites": [["Zn", "8f", 0.1839, 0.0929, 0.3093], ["In", "4e", 0, 0.4101, 0.25], ["Te", "4e", 0, 0.7781, 0.25], ["O", "8f", 0.1063, 0.2427, 0.0911], ["O", "8f", 0.1134, 0.4091, 0.6202], ["O", "8f", 0.1276, 0.0864, 0.6385]], "relaxed_in": "r²SCAN", "starting_structure": "a calculated one from the Alexandria database"}, "ground_state": {"method": "r²SCAN", "program": "dft", "energy_above_hull_meV_per_atom": 119, "magnetic_order": "antiferromagnetic"}, "notes_on_the_results": {"notes": ["HSE06 puts the conduction bottom at Γ, so the electrons' masses may differ from these.", "The gap of these bands, 0.23 eV, is well under HSE06's, 0.90, so their edges may be other states than the real ones, or have other shapes.", "The remaining notes are on the crystal's structure and ground state.", "By the formula's charges, its Te has a partly filled s shell, so in the real crystal those ions may split into two valences, and have no moments. In our tests the lowest forms of BaBiO₃, SrBiO₃ and BiO₂ had two Bi sites and no moments."]}, "run_times": {"this_property": ["r²SCAN single point with band energies, 6 runs (20 atoms, 160 k-points, spin-polarised): from 25 s (bands at 2 k-points) to 1.9 min (bands at 320 k-points) on 16 vCPUs (AMD EPYC), summing to 7.0 min.", "BoltzTraP2, band interpolation and Boltzmann transport (20 atoms, 4 bands, 589 irreducible k-points): 7 s on 4 vCPUs (Intel Xeon).", "Together these used 1.9 vCPU-hours."]}}